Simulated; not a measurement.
{"material": "amorphous SiO₂/largely crystalline HfO₂ with an oxide layer of 50% Ca and 50% La", "family": "dipole layers between amorphous silica and largely crystalline hafnia", "design": {"dopant": "Ca", "codopant": "La", "share": 50}, "added_cations_1e14_per_cm2": {"Ca": 3.63, "La": 3.63}, "method": "Learned potentials made this structure. NEP89 quenched the two films, and PET-MAD relaxed them, and then, with every mass set to 25 u, melted the middle of the stack at 5000 K, held it at 3200 K for 4.5 ps, cooled it to 1400 K in 9 ps and then to 100 K, and relaxed it. r²SCAN at 500 eV (PAW, Γ point, dipole correction) then relaxed it for up to 12 steps, towards 0.12 eV/Å. Atoms tagged 0 stayed where the potentials put them, and those tagged 2 moved as one body. The undoped stacks' and crystalline oxides' values were calculated beforehand in the DFT code, with the same PAW files. A threshold shift is the vacuum step of a blank, which is the same stack with a layer of HfO₂, less this stack's.", "check_against_measurements": "This method missed its check: for six elements, differences between mean shifts were 0.32 V off, where 0.25 was allowed and predicting no change gives 0.44. That supports a large change's direction, and not its size. The other quantities are unchecked. No measured shift was compared for Ca.", "limits": "There is no silicon channel, gate metal or fixed charge, and the layer was put at the interface by hand. The potentials have no explicit long-range electrostatics. PET-MAD's energies favour large dipoles more than r²SCAN's do, so it probably exaggerates differences between layers. The slab's free faces can set its gap. The melt's height is fixed by an assumed volume for each oxide, which the added thickness mostly repeats.", "note": "This is one small glass. Its step scatters from glass to glass by 0.6 to 1.2 V, depending on the layer, so only the mean of many is a prediction. A state's shares are as the DFT code divides it among the atoms, and another division would give other shares.", "zero_of_the_shifts": "The blank only adds HfO₂ to HfO₂, which should shift nothing, yet its vacuum step lies 0.26 ± 0.05 V from that of the stack with no layer, for an unknown cause. So the zero of these shifts is unsure by about that much, and those from the blank were mostly more negative than the measured ones.", "threshold_shift_of_all_cells_V": {"mean": -0.722, "standard_error": 0.076, "cells": 127, "mean_from_the_stack_with_no_layer": -0.454}, "r2SCAN": {"vacuum_step_hafnia_less_silica_eV": -0.919, "slab_gap_eV": 4.416, "highest_filled_state_shares": {"Si": 0.01, "O": 0.96, "Hf": 0.01, "Ca": 0.01, "La": 0.01}, "lowest_empty_state_shares": {"Si": 0.0, "O": 0.42, "Hf": 0.53, "Ca": 0.0, "La": 0.04}, "threshold_shift_V": -0.933, "largest_force_left_eV_per_angstrom": 0.198, "dopants": {"Ca": {"effective_coordination_number": 4.63, "oxygen_bond_angstrom": 2.338, "share_of_its_oxygens_on_Si": 0.7, "share_of_its_oxygens_on_Hf": 0.4}, "La": {"effective_coordination_number": 5.84, "oxygen_bond_angstrom": 2.425, "share_of_its_oxygens_on_Si": 0.43, "share_of_its_oxygens_on_Hf": 0.7}}, "Si_O_Si_bridges": 41, "oxygens_on_one_Si": 14, "O_O_bonds": 0}, "structure_from_the_learned_potentials": {"cell_angstrom": [10.5, 10.5, 29.0], "elements": "Si Si Si O O O O O Si O O O O O O O O O Si O Si O O O Si O O O O O Si O Si O O Si Si O Si Si Si O O O Si O O O Si O O Si O Si Si O O O O O O O O Si O O O Si Si O Si Si Hf O O Hf Hf O Hf O O O O O O Hf O Hf O Hf Hf O O Hf Hf O O O O Hf O O Hf O O O O Hf Hf Hf O Hf O O O O O Hf O O O O O Hf O Hf Hf O Hf O O O Hf O Hf O O O O O Hf O O O Ca La La La O O Ca O O O Ca O O O O La Ca O", "tags": "101000110010010110110100101010110101100011110110011011010001100101011000122122212221121222221212122211121121112211112121112121221111222221211121111111111111111111", "positions_angstrom": [[5.748, 5.724, 14.928], [5.356, 6.507, 5.819], [5.447, 1.751, 9.128], [4.18, 5.397, 5.658], [1.628, 4.806, 5.586], [1.114, 8.47, 7.753], [4.829, 2.835, 10.096], [7.306, 2.461, 14.36], [8.049, 5.33, 6.031], [6.78, 2.412, 8.484], [9.59, 10.33, 12.328], [6.089, 2.103, 5.967], [2.906, 4.525, 7.882], [5.471, 3.511, 12.435], [0.042, 10.028, 5.954], [1.16, 3.43, 13.794], [5.452, 4.133, 15.24], [6.75, 5.894, 5.226], [2.951, 5.536, 9.182], [7.675, 9.784, 10.69], [1.043, 8.726, 6.161], [5.661, 8.2, 9.612], [2.514, 9.02, 5.602], [9.442, 9.755, 8.287], [0.506, 1.612, 9.512], [4.476, 9.098, 7.505], [1.384, 9.073, 12.826], [7.927, 3.803, 6.539], [9.519, 7.689, 12.539], [8.487, 1.21, 6.736], [0.631, 4.909, 13.356], [0.732, 3.182, 9.869], [0.017, 8.71, 8.911], [6.588, 4.996, 10.552], [3.513, 2.834, 5.945], [5.545, 9.893, 13.378], [8.58, 0.561, 11.271], [0.571, 7.324, 5.5], [4.574, 1.642, 6.318], [4.758, 7.742, 8.339], [5.287, 4.194, 10.862], [9.514, 1.262, 10.155], [5.467, 0.358, 9.944], [5.273, 9.229, 11.875], [0.358, 5.767, 5.939], [10.127, 5.236, 14.633], [0.519, 8.968, 10.451], [5.62, 6.753, 7.402], [9.351, 6.058, 8.465], [1.488, 5.643, 9.921], [9.325, 4.986, 9.676], [4.083, 9.208, 5.924], [3.959, 5.13, 10.414], [0.295, 4.621, 10.338], [9.804, 0.37, 7.158], [9.559, 7.436, 9.223], [4.896, 7.964, 5.2], [0.142, 5.61, 7.56], [4.504, 1.344, 7.923], [7.555, 1.683, 11.872], [6.244, 1.178, 16.398], [0.369, 1.413, 7.863], [4.37, 0.25, 5.5], [6.465, 2.241, 13.012], [9.456, 5.36, 5.204], [10.346, 4.812, 11.906], [3.315, 7.041, 8.505], [10.455, 8.919, 12.073], [6.102, 9.495, 10.493], [8.207, 6.273, 7.351], [3.06, 4.377, 6.259], [7.349, 2.369, 6.948], [7.894, 10.359, 19.628], [9.89, 5.242, 23.744], [6.393, 8.049, 23.799], [9.671, 2.392, 18.406], [1.143, 9.2, 23.368], [9.892, 10.492, 23.745], [8.14, 3.949, 23.373], [0.236, 4.131, 17.703], [1.142, 7.73, 21.978], [1.14, 5.206, 21.786], [2.89, 5.242, 23.74], [2.381, 3.164, 16.108], [7.012, 9.547, 13.929], [2.892, 1.366, 22.27], [9.862, 3.744, 19.972], [8.143, 9.199, 23.373], [6.388, 2.799, 23.8], [6.39, 1.363, 22.275], [1.141, 3.95, 23.368], [8.139, 2.478, 21.986], [1.916, 5.845, 13.338], [2.892, 6.616, 22.27], [8.363, 5.13, 19.56], [4.65, 10.455, 21.787], [0.833, 8.975, 18.765], [2.892, 8.052, 23.795], [4.647, 5.206, 21.788], [4.642, 3.95, 23.37], [3.082, 9.278, 19.823], [2.933, 1.328, 20.17], [1.047, 5.064, 19.541], [8.142, 7.729, 21.984], [4.848, 3.271, 17.813], [9.638, 2.247, 16.208], [8.14, 5.203, 21.79], [10.01, 7.667, 18.012], [6.428, 3.063, 16.638], [1.303, 0.12, 19.702], [4.644, 7.73, 21.982], [9.889, 1.364, 22.273], [6.047, 9.332, 19.035], [9.855, 0.921, 20.106], [2.586, 3.83, 19.208], [6.355, 1.156, 20.174], [8.14, 10.454, 21.79], [6.708, 7.547, 18.043], [6.391, 5.24, 23.747], [1.23, 6.484, 18.002], [9.936, 6.39, 20.062], [1.064, 1.485, 18.199], [1.14, 10.455, 21.786], [0.42, 3.627, 15.781], [9.894, 8.051, 23.796], [2.764, 7.808, 18.492], [4.645, 9.2, 23.371], [1.139, 2.479, 21.979], [2.93, 2.395, 17.86], [7.069, 8.814, 16.542], [8.429, 0.803, 17.997], [3.91, 0.654, 17.865], [6.393, 6.613, 22.274], [4.642, 2.48, 21.98], [9.89, 6.615, 22.272], [6.392, 10.49, 23.749], [2.893, 10.492, 23.738], [8.448, 6.296, 17.876], [2.889, 2.802, 23.794], [2.727, 6.347, 20.113], [4.62, 0.11, 19.671], [2.962, 8.542, 16.675], [9.892, 2.801, 23.797], [9.955, 8.348, 16.174], [8.118, 5.887, 11.749], [4.621, 5.013, 19.43], [2.496, 7.807, 14.596], [8.241, 0.352, 15.632], [8.468, 8.57, 19.018], [6.855, 5.984, 13.734], [4.918, 9.786, 16.402], [6.656, 6.211, 19.946], [1.746, 0.838, 10.092], [5.358, 1.024, 13.162], [3.436, 4.103, 14.093], [4.277, 6.268, 14.557], [7.778, 3.59, 18.206], [6.467, 6.285, 16.277], [4.674, 7.067, 18.255], [8.313, 7.432, 14.857], [2.785, 10.028, 11.313], [4.281, 9.407, 14.236]]}, "structure_after_r2SCAN": {"cell_angstrom": [10.5, 10.5, 29.0], "elements": "Si Si Si O O O O O Si O O O O O O O O O Si O Si O O O Si O O O O O Si O Si O O Si Si O Si Si Si O O O Si O O O Si O O Si O Si Si O O O O O O O O Si O O O Si Si O Si Si Hf O O Hf Hf O Hf O O O O O O Hf O Hf O Hf Hf O O Hf Hf O O O O Hf O O Hf O O O O Hf Hf Hf O Hf O O O O O Hf O O O O O Hf O Hf Hf O Hf O O O Hf O Hf O O O O O Hf O O O Ca La La La O O Ca O O O Ca O O O O La Ca O", "tags": "101000110010010110110100101010110101100011110110011011010001100101011000122122212221121222221212122211121121112211112121112121221111222221211121111111111111111111", "positions_angstrom": [[6.018, 5.853, 14.817], [5.356, 6.507, 5.819], [5.432, 1.799, 9.12], [4.18, 5.397, 5.658], [1.628, 4.806, 5.586], [1.114, 8.47, 7.753], [4.859, 2.944, 10.045], [7.463, 2.582, 14.152], [8.049, 5.33, 6.031], [6.78, 2.412, 8.484], [9.522, 10.391, 12.336], [6.089, 2.103, 5.967], [2.906, 4.525, 7.882], [5.673, 3.738, 12.276], [0.042, 10.028, 5.954], [1.606, 3.493, 13.448], [5.718, 4.25, 15.032], [6.75, 5.894, 5.226], [2.956, 5.559, 9.16], [7.68, 9.81, 10.627], [1.043, 8.726, 6.161], [5.664, 8.238, 9.601], [2.514, 9.02, 5.602], [9.442, 9.755, 8.287], [0.556, 1.614, 9.5], [4.476, 9.098, 7.505], [1.373, 9.298, 12.845], [7.927, 3.803, 6.539], [9.625, 7.753, 12.559], [8.487, 1.21, 6.736], [0.932, 4.952, 13.164], [0.765, 3.2, 9.802], [0.017, 8.71, 8.911], [6.628, 5.185, 10.308], [3.513, 2.834, 5.945], [5.441, 10.191, 13.273], [8.584, 0.591, 11.187], [0.571, 7.324, 5.5], [4.574, 1.642, 6.318], [4.758, 7.742, 8.339], [5.376, 4.343, 10.707], [9.559, 1.268, 10.112], [5.485, 0.437, 9.955], [5.3, 9.354, 11.861], [0.358, 5.767, 5.939], [10.49, 5.1, 14.518], [0.436, 9.028, 10.446], [5.62, 6.753, 7.402], [9.351, 6.058, 8.465], [1.499, 5.67, 9.881], [9.334, 4.974, 9.658], [4.083, 9.208, 5.924], [3.987, 5.21, 10.383], [0.323, 4.629, 10.283], [9.804, 0.37, 7.158], [9.554, 7.43, 9.23], [4.896, 7.964, 5.2], [0.142, 5.61, 7.56], [4.504, 1.344, 7.923], [7.578, 1.763, 11.698], [6.808, 1.215, 16.276], [0.369, 1.413, 7.863], [4.37, 0.25, 5.5], [6.562, 2.409, 12.832], [9.456, 5.36, 5.204], [10.451, 4.868, 11.853], [3.315, 7.041, 8.505], [10.49, 9.023, 12.058], [6.089, 9.548, 10.457], [8.207, 6.273, 7.351], [3.06, 4.377, 6.259], [7.349, 2.369, 6.948], [8.472, 10.358, 19.327], [10.472, 5.245, 23.431], [6.975, 8.052, 23.486], [10.214, 2.345, 18.079], [1.726, 9.203, 23.055], [10.474, 10.495, 23.432], [8.723, 3.952, 23.06], [0.787, 4.098, 17.369], [1.724, 7.733, 21.665], [1.722, 5.209, 21.473], [3.473, 5.245, 23.427], [2.917, 3.082, 15.751], [6.78, 9.872, 14.045], [3.474, 1.369, 21.957], [10.42, 3.729, 19.642], [8.726, 9.202, 23.06], [6.971, 2.802, 23.487], [6.973, 1.366, 21.962], [1.723, 3.953, 23.055], [8.721, 2.481, 21.673], [2.11, 6.015, 13.181], [3.475, 6.619, 21.957], [8.941, 5.102, 19.205], [5.232, 10.458, 21.474], [1.392, 8.988, 18.524], [3.475, 8.055, 23.482], [5.229, 5.209, 21.475], [5.224, 3.953, 23.057], [3.662, 9.338, 19.546], [3.518, 1.373, 19.851], [1.623, 5.035, 19.243], [8.724, 7.732, 21.671], [5.377, 3.281, 17.529], [10.162, 2.133, 15.869], [8.723, 5.206, 21.477], [10.606, 7.657, 17.803], [6.916, 3.118, 16.283], [1.888, 0.154, 19.398], [5.226, 7.733, 21.669], [10.472, 1.367, 21.96], [6.618, 9.398, 18.665], [10.421, 0.941, 19.798], [3.142, 3.832, 18.88], [6.945, 1.178, 19.865], [8.723, 10.457, 21.477], [7.253, 7.57, 17.846], [6.973, 5.243, 23.434], [1.805, 6.478, 17.745], [10.498, 6.377, 19.725], [1.621, 1.484, 17.88], [1.722, 10.458, 21.473], [0.953, 3.502, 15.494], [10.477, 8.054, 23.483], [3.325, 7.828, 18.286], [5.228, 9.203, 23.058], [1.722, 2.482, 21.666], [3.497, 2.399, 17.526], [7.772, 8.703, 16.258], [9.044, 0.715, 17.679], [4.454, 0.656, 17.543], [6.975, 6.616, 21.961], [5.224, 2.483, 21.668], [10.473, 6.618, 21.959], [6.974, 10.493, 23.436], [3.475, 10.495, 23.426], [9.037, 6.305, 17.514], [3.472, 2.805, 23.481], [3.292, 6.328, 19.833], [5.202, 0.172, 19.344], [3.512, 8.586, 16.503], [10.474, 2.804, 23.484], [10.716, 8.158, 15.888], [8.137, 6.124, 11.579], [5.184, 5.02, 19.114], [2.547, 7.96, 14.568], [8.634, 0.278, 15.304], [9.014, 8.534, 18.809], [7.106, 6.142, 13.612], [5.442, 9.751, 16.094], [7.254, 6.196, 19.62], [1.778, 0.876, 10.159], [5.321, 1.312, 12.936], [3.79, 4.325, 13.842], [4.561, 6.476, 14.532], [8.344, 3.594, 17.827], [6.866, 6.207, 16.184], [5.231, 7.138, 18.08], [8.906, 7.008, 14.905], [2.87, 10.625, 11.81], [4.065, 9.842, 14.014]]}, "run_times": ["melt and quench of 2 cells with the learned potential PET-MAD, 64 runs (162 atoms): 2,109 to 5,651 s each on 4 vCPUs (AMD EPYC, Intel Xeon).", "r²SCAN relaxation, 128 runs (162 atoms): 99 to 1,797 s each on 16 vCPUs (AMD EPYC, Intel Xeon).", "HSE06 single point, 4 runs (162 atoms): 420 to 709 s each on 16 vCPUs (AMD EPYC)."]}